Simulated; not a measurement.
{"formula": "Hf(SeO3)2", "space_group": "P2_1/c", "property": "dielectric response", "method": {"name": "r²SCAN perturbation theory, at 0 K", "program": "dft", "known_error": "In our tests against measurements, in r²SCAN, electronic permittivities under 5, in transition metals' compounds, were typically 10% off (4 crystals), and static ones under 20 were 4% off (85, mostly measured at room temperature)."}, "notes": ["The indices and the reflectance, at normal incidence, hold well below the gap and above the vibrations, and the polarisability is by Clausius and Mossotti's relation. A single permittivity is a mean over directions, and the single index and the reflectance follow from the mean electronic permittivity. The principal indices are listed lowest first, and the birefringence is their spread.", "Tensors have x along a and y in the plane of a and b, and a Born tensor is that of the atom at its site's listed position, with a row for each direction of the field. An element's sites are numbered in the structure's order.", "The listed frequencies are harmonic, at Γ and transverse, with each degenerate set given once. Stability away from Γ wasn't calculated.", "The values leave out spin–orbit coupling.", "The remaining notes are on the crystal's structure and ground state.", "The gap in r²SCAN is typically 20 to 30% too narrow, by our tests."], "values": {"static_permittivity": 12.2, "electronic_permittivity": 3.4, "ionic_permittivity": 8.79, "refractive_index": 1.84, "principal_refractive_indices": [1.745, 1.882, 1.899], "birefringence": 0.154, "reflectance_below_the_gap": 0.088, "electronic_polarisability_Å3_per_formula_unit": 15.0, "static_permittivity_tensor": [[11.9, 0, 1.58], [0, 15.4, 0], [1.58, 0, 9.26]], "electronic_permittivity_tensor": [[3.51, 0, 0.22], [0, 3.54, 0], [0.22, 0, 3.15]], "born_charges_e": [{"site": "Hf", "mean": 6.05, "tensor": [[6.47, -0.55, -0.26], [1.16, 6.12, 0.1], [0.98, 0.03, 5.57]]}, {"site": "Se", "mean": 3.14, "tensor": [[3.35, 0.16, 0.74], [0.02, 3.52, -0.79], [0.29, -0.95, 2.54]]}, {"site": "O1", "mean": -2.0, "tensor": [[-2.66, -0.65, 1.36], [-1.27, -1.41, 0.89], [0.82, 0.3, -1.92]]}, {"site": "O2", "mean": -2.17, "tensor": [[-1.34, -0.86, -0.28], [-1.27, -3.82, -0.74], [-0.59, -1.45, -1.36]]}, {"site": "O3", "mean": -1.99, "tensor": [[-2.59, -0.79, -1.69], [-0.72, -1.35, -0.67], [-1.01, -0.39, -2.04]]}], "infrared_active_frequencies_cm-1": [25, 80, 81, 110, 136, 147, 150, 157, 169, 190, 195, 262, 267, 297, 301, 342, 349, 370, 376, 481, 484, 682, 691, 707, 729, 875, 878], "permittivity_that_each_adds": [1.4, 0.37, 0.66, 0.07, 0.26, 0.15, 0.12, 1.06, 0.4, 0.25, 0.36, 0.35, 0.44, 0.67, 0.21, 0.26, 0.02, 0.01, 0.0, 0.15, 0.09, 0.57, 0.6, 0.08, 0.19, 0.01, 0.05], "other_optical_frequencies_cm-1": [51, 52, 96, 106, 139, 154, 163, 192, 262, 285, 305, 323, 351, 380, 394, 396, 473, 504, 726, 729, 737, 899, 924, 936], "highest_polar_longitudinal_frequency_cm-1": 916}, "structure": {"cell": {"a": 4.967, "b": 8.664, "c": 7.013, "beta": 110.53}, "sites": [["Hf", "2a", 0, 0, 0], ["Se", "4e", 0.351, 0.1337, 0.6651], ["O", "4e", 0.106, 0.0431, 0.7436], ["O", "4e", 0.241, 0.1802, 0.16], ["O", "4e", 0.3576, 0.6428, 0.6167]], "relaxed_in": "r²SCAN", "starting_structure": "a guess, made by putting other elements into another crystal's structure, and relaxing or resizing it with learned potentials"}, "ground_state": {"method": "r²SCAN", "program": "dft", "energy_above_hull_meV_per_atom": 0, "magnetic_order": "none"}, "notes_on_the_results": {"notes": ["Of the 8.79 that the ions add to the mean permittivity, 1.40 comes from the vibration at 25 cm⁻¹ (kinetic energy 48% Hf, 33% O and 19% Se) and 1.06 from that at 157 cm⁻¹ (52% Hf, 37% O and 11% Se). The polar vibrations' mean frequency, weighted by what each adds and taken over inverse squares, is 59 cm⁻¹.", "The lowest optical vibration's kinetic energy is 48% Hf, 33% O and 19% Se, and the highest one's 94% O.", "The structure's symmetry forbids piezoelectricity."]}, "run_times": {"this_property": ["r²SCAN DFPT Γ-point phonons, permittivity and Born charges with their ground state (18 atoms, 40 k-points, further k-points of its own for the field's response): 44 s on 16 vCPUs (AMD EPYC)."]}}